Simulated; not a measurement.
{"formula": "Fr2KYbF6", "space_group": "Fm-3m", "property": "magnetic ordering temperature, exchange couplings and magnons", "method": {"name": "r²SCAN fit to collinear orders' energies, with a classical Monte Carlo", "program": "The DFT code and UppASD 6.0.2", "known_error": "Our tests had too few crystals with such spins to give its error."}, "notes": ["These values belong to the calculated collinear order, which may well not be the real one, and another order would have others.", "The couplings are from the energies of collinear orders, with the relaxed crystal held. 8 runs were made, in cells of up to 40 atoms. The k-meshes have 12 to 36 points. The order's distortion, which is averaged out of the structure, is left out of these runs too. It lowers the calculated order, so the model can understate that order's stability and its ordering temperature.", "The Curie–Weiss temperature is much rougher than an ordering temperature, and can have the wrong sign where couplings compete.", "With the same couplings, quantum spins S would have mean-field and Curie–Weiss temperatures (S + 1)/S times as large as these classical ones.", "The remaining notes are on the crystal's structure and ground state.", "Nearly all the compounds of Fr from which the hull is built are copies of like elements' compounds, so a missing competing phase is likelier than usual.", "r²SCAN binds trivalent Yb too weakly, by about 0.6 eV for each Yb atom beyond its usual error, and divalent YbCl₂ by 0.4, in our tests against measurement. It also puts Yb's filled 4f levels too high, which narrows the gap of a compound of divalent Yb or closes it.", "Beside the open 4f shell of trivalent Ce, Eu or Yb, the gap in r²SCAN usually opens at the 4f levels, and was 4 to 8 times too narrow in our tests on five oxides.", "With spin–orbit coupling a gap in r²SCAN is usually too narrow, so it needn't be nearer the real one than the gap without.", "r²SCAN can choose the wrong magnetic order, or give one to a crystal that really has none."], "caution": "Some of these results are doubtful; see the notes after them.", "values": {"curie_temperature_K": null}, "structure": {"cell": {"a": 9.452}, "sites": [["Fr", "8c", 0.25, 0.25, 0.25], ["K", "4a", 0, 0, 0], ["Yb", "4b", 0.5, 0.5, 0.5], ["F", "24e", 0.2735, 0, 0]], "relaxed_in": "r²SCAN", "starting_structure": "a guess, made by putting other elements into another crystal's structure, with its cell estimated from like compounds, by learned potentials and a fit to DFT's volumes"}, "ground_state": {"method": "r²SCAN", "program": "dft", "energy_above_hull_meV_per_atom": 0, "magnetic_order": "ferromagnetic", "kind_of_order_is_decided_in_this_method": false}, "notes_on_the_results": {"notes": ["The fit is too poor for any of the figures below to be given as a value. Such a misfit comes from couplings of more than two spins, from orbitals that are filled differently in different orders, or from longer couplings than could be fitted.", "They are fitted to E = −Σ J e·e over pairs of unit vectors, so a positive J favours parallel spins. There is 1 coupling, out to 6.7 Å, which takes in those of longer bonds. The fit misses the energies by 100 meV per spin, where those energies span 330 meV per spin. The spins are Yb 1.0 μB, by the orders' net moments. Spin–orbit coupling is left out, and the functional describes the f moments of Yb badly, so what follows may be far from the truth.", "The chief couplings in meV, each with the first atom's number of such neighbours: Yb–Yb −23.3 (12 at 6.68 Å).", "All of one atom's couplings add up to: Yb −279 meV.", "Cooled in UppASD, the model ends in a spiral or canted state, 190 meV per spin below this order. In that state the Yb–Yb pairs at 6.68 Å that are parallel in this order have a mean cosine of −0.33. The gain is under twice what the fit misses its own energies by, so it doesn't show which state is really lower.", "In a classical Monte Carlo (UppASD) the cooled state orders at 125 K, against 360 K in mean field. That state isn't the collinear order that was calculated. In one direction its order has next to no stiffness, since its layers or chains are hardly coupled or since couplings cancel, and a lone layer or chain of such spins never quite orders. So the Monte Carlo's figure is only an estimate: the temperature at which the order spreads across the finite sample that was simulated, or across one of its layers. Whether and where the real crystal orders would depend on its anisotropy and on quantum fluctuations, which are left out. The Curie–Weiss temperature is −1080 K for these classical spins.", "The remaining notes are on the crystal's structure and ground state.", "The magnetic order is undecided, since the lowest states are too close to rank with confidence.", "A distortion to a lower symmetry shifts atoms by up to 0.02 Å, which is averaged out in the structure that is given."]}, "run_times": {"this_property": ["r²SCAN single point, 4 runs (20 atoms, spin-polarised): from 1.8 min (25 k-points) to 4.5 min (36 k-points) on 4 vCPUs (Intel Xeon), summing to 12 min.", "r²SCAN single point, 4 runs (40 atoms, spin-polarised): from 52 s (16 k-points) to 3.6 min (12 k-points) on 16 vCPUs (Intel Xeon), summing to 8.4 min.", "UppASD, classical Heisenberg Monte Carlo temperature scan with the model's ground state (1 spin and 6 couplings per cell, supercells of some thousands of spins): 26 s on 16 vCPUs (Intel Xeon).", "Together these used 3.1 vCPU-hours."]}}